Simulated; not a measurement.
{"formula": "SrAgBi", "space_group": "P6_3/mmc", "property": "surface energy and work function", "of": {"face": "(1 0 -1 2)", "termination": "AgBi, with 2 Sr at 0.50 Å beneath it as cut"}, "method": {"name": "r²SCAN+rVV10 on a slab", "program": "dft", "known_error": "In our r²SCAN tests, work functions were 0.2 eV too low on average and up to 0.7 (37 faces of 16 crystals), and five elements' mean surface energies within 21% of measurement; compounds' are untested."}, "notes": ["The surface stress is rough: in our test on one face of a metal, it went from 0.8 to 1.9 N/m with the mesh and the thickness.", "The cut breaks 10.2 Sr–Ag (3.54 Å), 10.2 Sr–Bi (3.54 Å) and 3.4 Ag–Bi (2.82 Å) bonds per nm², for the two new faces together.", "The slab is bare and stoichiometric. A learned potential (PET-OMat) chose its cut and starting positions, from which r²SCAN+rVV10 relaxed it, with its middle held. A reconstruction may have been missed, and no other thickness was tried.", "The values leave out spin–orbit coupling."], "caution": "The crystal's structure or ground state is in some doubt; see the notes after the results.", "values": {"surface_energy_J_per_m2": 0.72, "work_function_eV": 3.48, "tensile_surface_stress_averaged_over_directions_N_per_m": 0.7, "outer_atoms_move_out_from_slab_middle_A": {"Ag": -0.85, "Bi": 0.06}}, "structure": {"cell": {"a": 4.879, "c": 8.596}, "sites": [["Sr", "2a", 0, 0, 0], ["Ag", "2c", "1/3", "2/3", 0.25], ["Bi", "2d", "1/3", "2/3", 0.75]], "relaxed_in": "r²SCAN+rVV10", "starting_structure": "a measured one from the Crystallography Open Database", "slab": {"atoms": 30, "thickness_A": 15.1, "surface_cell": {"a": 4.88, "b": 12.05, "gamma": 90.0}}}, "ground_state": {"method": "r²SCAN+rVV10", "program": "dft", "energy_above_hull_meV_per_atom": 0, "magnetic_order": "none"}, "notes_on_the_results": {"notes": ["The remaining notes are on the crystal's structure and ground state.", "The ground state's bands, in r²SCAN+rVV10, touch or overlap only slightly, and that functional can close a real gap."]}, "run_times": {"this_property": ["The learned potential PET-OMat, first guess at the structure, which DFT may not use (6 atoms): 7 s on 4 vCPUs (Intel Xeon).", "The learned potential PET-OMat, screening and relaxations of candidate slabs, 3 runs (at most 112 atoms): from 34 s (1 face) to 5.0 min (13 faces) on 16 vCPUs (AMD EPYC), summing to 6.9 min.", "r²SCAN+rVV10 relaxation in a fixed cell, 4 runs (cell with vacuum): from 38 s (30 atoms, 24 k-points, 5 steps) to 79 s (24 atoms, 40 k-points, 5 steps) on 16 vCPUs (AMD EPYC), summing to 3.3 min.", "r²SCAN+rVV10 single point, 3 runs: from 51 s (6 atoms, 1,344 k-points) to 4.7 min (30 atoms, 60 k-points, cell with vacuum) on 4 vCPUs, summing to 8.4 min.", "r²SCAN+rVV10 single point, 4 runs: from 20 s (12 atoms, 672 k-points) to 82 s (24 atoms, 84 k-points, cell with vacuum) on 16 vCPUs (AMD EPYC), summing to 3.4 min.", "Together these used 4.2 vCPU-hours.", "These runs were for 4 cuts of its faces together."]}}